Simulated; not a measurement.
{"formula": "CrVO3", "space_group": "P1", "property": "electric field gradients and quadrupole couplings", "method": {"name": "r²SCAN+U (U = 1 eV on Cr and 1 eV on V)", "program": "dft", "known_error": "In our tests on 74 crystals, none a known magnet or with a U, 83 quadrupole couplings lay typically 10% from the measured ones, but small ones can be far off, and in four salts with nearly degenerate d orbitals Fe's Mössbauer splittings were mostly 1.6 to 3 times too large."}, "notes": ["The gradients are for atoms at rest. Vzz is the tensor's principal value of largest size. A coupling is the size of eQVzz/h, for the isotope's tabulated quadrupole moment Q (Stone, IAEA, INDC(NDS)-0833, 2021). A site's number counts its element's sites in the structure's order.", "The gradients are those of the magnetic state, whose order, uneven filling of the orbitals or slight distortion can give a site a gradient or an asymmetry that the structure's symmetry forbids. Where it makes a site's atoms differ, the largest is given. An NQR line leaves out the hyperfine field of that order, which would split it.", "The remaining notes are on the crystal's structure and ground state.", "In our tests on oxides, the gap in r²SCAN with a U missed measured ones by 0.5 eV on average, and was about as often too wide as too narrow.", "r²SCAN+U can choose the wrong magnetic order, or give one to a crystal that really has none."], "caution": "Some of these results are doubtful; see the notes after them.", "structure": {"cell": {"a": 4.998, "b": 5.43, "c": 8.666, "alpha": 105.92, "beta": 89.84, "gamma": 117.39}, "sites": [["Cr", "1a", 0, 0, 0], ["Cr", "1a", 0.2072, 0.4166, 0.4], ["Cr", "1a", 0.5018, 1.0027, 0.4942], ["Cr", "1a", 0.7502, 0.5003, 0.2478], ["V", "1a", 0.251, 0.5072, 0.747], ["V", "1a", 0.4518, 0.9057, 0.1492], ["V", "1a", 0.7024, 0.403, 0.8987], ["V", "1a", 0.9526, 0.9077, 0.6488], ["O", "1a", 0.002, 0.7077, 0.1034], ["O", "1a", 0.0107, 0.708, 0.7989], ["O", "1a", 0.0498, 0.7064, 0.4478], ["O", "1a", 0.4086, 0.208, 0.6962], ["O", "1a", 0.448, 0.2085, 0.0476], ["O", "1a", 0.4516, 0.2104, 0.3517], ["O", "1a", 0.5103, 0.7146, 0.6011], ["O", "1a", 0.506, 0.7042, 0.2962], ["O", "1a", 0.5509, 0.712, 0.9487], ["O", "1a", 0.911, 0.2105, 0.2003], ["O", "1a", 0.9537, 0.2051, 0.8544], ["O", "1a", 0.9485, 0.2087, 0.543]], "relaxed_in": "r²SCAN+U (U = 1 eV on Cr and 1 eV on V)", "starting_structure": "a calculated one from the Materials Project"}, "values": {"sites": {"Cr1": {"Vzz_1e21_V_per_m2": 0.43, "asymmetry": 0.88, "isotope": "53Cr", "quadrupole_coupling_size_MHz": 1.57, "highest_NQR_line_MHz": 0.882}, "Cr2": {"Vzz_1e21_V_per_m2": 0.62, "asymmetry": 0.42, "isotope": "53Cr", "quadrupole_coupling_size_MHz": 2.24, "highest_NQR_line_MHz": 1.15}, "Cr3": {"Vzz_1e21_V_per_m2": 0.38, "asymmetry": 0.88, "isotope": "53Cr", "quadrupole_coupling_size_MHz": 1.39, "highest_NQR_line_MHz": 0.778}, "Cr4": {"Vzz_1e21_V_per_m2": 0.26, "asymmetry": 0.38, "isotope": "53Cr", "quadrupole_coupling_size_MHz": 0.944, "highest_NQR_line_MHz": 0.483}, "V1": {"Vzz_1e21_V_per_m2": 6.49, "asymmetry": 0.99, "isotope": "51V", "quadrupole_coupling_size_MHz": 8.16, "highest_NQR_line_MHz": 1.57}, "V2": {"Vzz_1e21_V_per_m2": 7.63, "asymmetry": 0.64, "Vzz_axis": "at 60° to its shortest bond (to O)", "isotope": "51V", "quadrupole_coupling_size_MHz": 9.59, "highest_NQR_line_MHz": 1.97}, "V3": {"Vzz_1e21_V_per_m2": 7.82, "asymmetry": 0.1, "Vzz_axis": "at 61° to its shortest bond (to O)", "isotope": "51V", "quadrupole_coupling_size_MHz": 9.84, "highest_NQR_line_MHz": 2.11}, "V4": {"Vzz_1e21_V_per_m2": -7.29, "asymmetry": 0.88, "Vzz_axis": "at 77° to its shortest bond (to O)", "isotope": "51V", "quadrupole_coupling_size_MHz": 9.17, "highest_NQR_line_MHz": 1.8}, "O1": {"Vzz_1e21_V_per_m2": -3.56, "asymmetry": 0.89, "isotope": "17O", "quadrupole_coupling_size_MHz": 2.2, "highest_NQR_line_MHz": 0.594}, "O2": {"Vzz_1e21_V_per_m2": -3.33, "asymmetry": 0.57, "isotope": "17O", "quadrupole_coupling_size_MHz": 2.06, "highest_NQR_line_MHz": 0.585}, "O3": {"Vzz_1e21_V_per_m2": -3.84, "asymmetry": 0.67, "isotope": "17O", "quadrupole_coupling_size_MHz": 2.38, "highest_NQR_line_MHz": 0.665}, "O4": {"Vzz_1e21_V_per_m2": -3.97, "asymmetry": 0.36, "isotope": "17O", "quadrupole_coupling_size_MHz": 2.46, "highest_NQR_line_MHz": 0.72}, "O5": {"Vzz_1e21_V_per_m2": -3.73, "asymmetry": 0.84, "isotope": "17O", "quadrupole_coupling_size_MHz": 2.31, "highest_NQR_line_MHz": 0.626}, "O6": {"Vzz_1e21_V_per_m2": -4.34, "asymmetry": 0.5, "isotope": "17O", "quadrupole_coupling_size_MHz": 2.69, "highest_NQR_line_MHz": 0.772}, "O7": {"Vzz_1e21_V_per_m2": -3.25, "asymmetry": 0.55, "isotope": "17O", "quadrupole_coupling_size_MHz": 2.01, "highest_NQR_line_MHz": 0.573}, "O8": {"Vzz_1e21_V_per_m2": -3.77, "asymmetry": 0.63, "isotope": "17O", "quadrupole_coupling_size_MHz": 2.33, "highest_NQR_line_MHz": 0.655}, "O9": {"Vzz_1e21_V_per_m2": -3.94, "asymmetry": 0.49, "isotope": "17O", "quadrupole_coupling_size_MHz": 2.44, "highest_NQR_line_MHz": 0.7}, "O10": {"Vzz_1e21_V_per_m2": -4.34, "asymmetry": 0.48, "isotope": "17O", "quadrupole_coupling_size_MHz": 2.69, "highest_NQR_line_MHz": 0.773}, "O11": {"Vzz_1e21_V_per_m2": -3.53, "asymmetry": 0.44, "isotope": "17O", "quadrupole_coupling_size_MHz": 2.19, "highest_NQR_line_MHz": 0.634}, "O12": {"Vzz_1e21_V_per_m2": -4.22, "asymmetry": 0.48, "isotope": "17O", "quadrupole_coupling_size_MHz": 2.61, "highest_NQR_line_MHz": 0.753}}}, "ground_state": {"method": "r²SCAN+U", "program": "dft", "energy_above_hull_meV_per_atom": 9, "magnetic_order": "antiferromagnetic", "kind_of_order_is_decided_in_this_method": false}, "notes_on_the_results": {"notes": ["By Löwdin's projections, V2's d orbitals hold 3.28 electrons, and dxy + dx²−y² − (dxz + dyz)/2 − dz² is +0.46, with z along the axis of Vzz; V3's d orbitals hold 3.28 electrons, and dxy + dx²−y² − (dxz + dyz)/2 − dz² is +0.46, with z along the axis of Vzz; V4's d orbitals hold 3.28 electrons, and dxy + dx²−y² − (dxz + dyz)/2 − dz² is −0.51, with z along the axis of Vzz. These counts move charge from anions to cations, so they compare only between sites with like neighbours, and to about 0.03 electron. A positive imbalance makes Vzz more positive, but uneven p orbitals, which aren't counted, often outweigh it.", "Where the asymmetry is near 1, Vzz's sign and axis say little.", "The remaining notes are on the crystal's structure and ground state.", "The magnetic order is undecided, since the lowest states are too close to rank with confidence.", "The gap depends on the order: in r²SCAN+U and on the same k-points, another state, with a net moment of 0.5 μB per formula unit, has a gap that is 0.16 eV wider.", "The electrons with a U may settle in several states, and this is the lowest that a search found in this cell."]}, "run_times": {"this_property": ["r²SCAN+U single point with electric field gradients (40 atoms, 128 k-points, spin-polarised): 4.9 min on 16 vCPUs (AMD EPYC).", "r²SCAN+U single point (40 atoms, 128 k-points, spin-polarised): 9.4 min on 16 vCPUs (Intel Xeon).", "Together these used 3.8 vCPU-hours."]}}